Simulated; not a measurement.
{"formula": "LaPdCd2", "space_group": "Cmcm", "property": "electric field gradients and quadrupole couplings", "method": {"name": "r²SCAN", "program": "our DFT code", "known_error": "In our tests on 74 crystals, 83 quadrupole couplings of various elements lay typically 10% from the measured ones, and within 25% four times in five, though small ones can be far off."}, "notes": ["The gradients are for atoms at rest. Vzz is the tensor's principal value of largest size. A coupling is the size of eQVzz/h, for the isotope's tabulated quadrupole moment Q (Stone, IAEA, INDC(NDS)-0833, 2021).", "The gradient at Pd is what is left of large parts that cancel. In our repeats of gradients over 0.3 × 10²¹ V/m² that passed our other checks, our DFT code's and VASP's sizes differed by over a quarter at 3 of 36 sites of Pd and 12 of 55 of Pt."], "caution": "Some of these results are doubtful; see the notes after them.", "structure": {"cell": {"a": 4.345, "b": 10.132, "c": 8.444}, "sites": [["La", "4c", 0, 0.0635, 0.25], ["Pd", "4c", 0, 0.7807, 0.25], ["Cd", "8f", 0, 0.3537, 0.0492]], "relaxed_in": "r²SCAN", "starting_structure": "a calculated one from the Materials Project"}, "values": {"sites": {"La": {"Vzz_1e21_V_per_m2": 5.55, "asymmetry": 0.21, "Vzz_axis": "along c", "isotope": "139La", "quadrupole_coupling_size_MHz": 27.7, "highest_NQR_line_MHz": 5.9}, "Pd": {"Vzz_1e21_V_per_m2": 15.9, "asymmetry": 0.39, "isotope": "105Pd", "quadrupole_coupling_size_MHz": 254, "highest_NQR_line_MHz": 74.1}, "Cd": {"Vzz_1e21_V_per_m2": -2.59, "asymmetry": 0.98}}}, "ground_state": {"method": "r²SCAN", "program": "our DFT code", "energy_above_hull_meV_per_atom": 0, "magnetic_order": "none"}, "notes_on_the_results": {"notes": ["At Pd and Cd, a coarser mesh of k-points may change the gradient by up to a quarter, or by 0.04 × 10²¹ V/m² where it is small.", "Where the asymmetry is near 1, Vzz's sign and axis say little."]}, "run_times": {"this_property": ["Our DFT code, r²SCAN single point with electric field gradients, 2 runs (8 atoms): 15 s (1,024 k-points) and 24 s (2,240 k-points) on 16 vCPUs (AMD EPYC)."]}}